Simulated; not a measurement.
{"series": "β-Hydride elimination from NHMe in M(NHMe)(NMe2)3, in the gas", "what_changes": "the central atom, M", "about": "These values are gathered from the members' own records, and the series may have further members that aren't given here. A pair of members is compared in the methods that have both. The methods disagree on it if two put it in opposite orders, each by more than any stated margin, and it's otherwise too close to tell if one is within that margin. Signs are counted likewise. A percentage is null where the mean size is within the margin. Agreement between methods doesn't show that they're right.", "quantities": [{"quantity": "the reaction's enthalpy at 298 K, in kJ/mol", "methods_and_checks": ["Single points, in Gaussian bases, on PBE0-D3(BJ) structures, with shared vibrational and spin–orbit terms. CCSD(T) is in a triple-zeta basis, with MP2's correction to quadruple zeta. A member may never have been made. The check that follows covers only the members that are marked as within it. On 16 measured enthalpies of reductive elimination (of H2, CH4, SiH4 or a halogen, mostly from groups 13 and 14), ωB97M-V is off by a mean of 11 kJ/mol (3.7%), and passes the marks that were set beforehand."], "members": [{"member": "Ti(NHMe)(NMe2)3", "ωB97M-V": 191.5, "PBE0-D3(BJ)": 209.6, "r²SCAN-D4": 207.1, "ωB97M(2)": 196.5, "CCSD(T)": 195.4}, {"member": "Zr(NHMe)(NMe2)3", "ωB97M-V": 192.8, "PBE0-D3(BJ)": 207.6, "r²SCAN-D4": 202.0, "ωB97M(2)": 194.7, "CCSD(T)": 190.8}, {"member": "Hf(NHMe)(NMe2)3", "ωB97M-V": 195.0, "PBE0-D3(BJ)": 208.7, "r²SCAN-D4": 204.4, "ωB97M(2)": 197.6, "CCSD(T)": 195.9}, {"member": "Si(NHMe)(NMe2)3", "ωB97M-V": 178.3, "PBE0-D3(BJ)": 186.2, "r²SCAN-D4": 181.2, "ωB97M(2)": 175.2, "CCSD(T)": 171.4}], "agreement": {"margin": 4.0, "all methods": {"on_each_member's_sign": {"agree": 4, "disagree": 0}, "on_each_pair's_order": {"agree": 3, "disagree": 0, "too_close_to_tell": 3}}, "PBE0-D3(BJ) against ωB97M-V": {"on_each_member's_sign": {"agree": 4, "disagree": 0}, "on_each_pair's_order": {"agree": 3, "disagree": 0, "too_close_to_tell": 3}, "mean_difference": 13.6, "mean_absolute_difference_as_percent_of_the_mean_size": 7.2, "mean_absolute_difference_in_changes_between_members_as_percent_of_their_mean_size": 61.7}, "r²SCAN-D4 against ωB97M-V": {"on_each_member's_sign": {"agree": 4, "disagree": 0}, "on_each_pair's_order": {"agree": 3, "disagree": 0, "too_close_to_tell": 3}, "mean_difference": 9.27, "mean_absolute_difference_as_percent_of_the_mean_size": 4.9, "mean_absolute_difference_in_changes_between_members_as_percent_of_their_mean_size": 74.5}, "ωB97M(2) against ωB97M-V": {"on_each_member's_sign": {"agree": 4, "disagree": 0}, "on_each_pair's_order": {"agree": 3, "disagree": 0, "too_close_to_tell": 3}, "mean_difference": 1.6, "mean_absolute_difference_as_percent_of_the_mean_size": 1.7, "mean_absolute_difference_in_changes_between_members_as_percent_of_their_mean_size": 48.6}, "CCSD(T) against ωB97M-V": {"on_each_member's_sign": {"agree": 4, "disagree": 0}, "on_each_pair's_order": {"agree": 3, "disagree": 0, "too_close_to_tell": 3}, "mean_difference": -1.02, "mean_absolute_difference_as_percent_of_the_mean_size": 1.8, "mean_absolute_difference_in_changes_between_members_as_percent_of_their_mean_size": 68.7}}}, {"quantity": "the saddle point's enthalpy over the separate reactants at 298 K, in kJ/mol", "methods_and_checks": ["Single points, in Gaussian bases, on PBE0-D3(BJ) structures, with shared vibrational and spin–orbit terms. CCSD(T) is in a triple-zeta basis, with MP2's correction to quadruple zeta. A member may never have been made. The check that follows covers only the members that are marked as within it. A check on 9 measured activation energies (of β-hydride elimination from alkyls of B, Al and Ga, and of the decay of SiH4, Si2H6 and GeH4) missed its marks, as only 5 gave a saddle in PBE0. With ωB97M-V added for such saddles, 9 of the same cases give one, and ωB97M-V is off by a mean of 10 kJ/mol (6.3%), and most on Si2H6, whose saddle lies under its products. Its changes between like molecules are 83% off, and too few are clear for a verdict."], "members": [{"member": "Ti(NHMe)(NMe2)3", "ωB97M-V": 200.5, "PBE0-D3(BJ)": 215.6, "r²SCAN-D4": 210.1, "ωB97M(2)": 202.9, "CCSD(T)": 199.4}, {"member": "Zr(NHMe)(NMe2)3", "note": "In enthalpy the saddle lies below the separate products, so parting those takes more than this barrier.", "ωB97M-V": 169.8, "PBE0-D3(BJ)": 181.8, "r²SCAN-D4": 175.3, "ωB97M(2)": 172.0, "CCSD(T)": 168.5}, {"member": "Hf(NHMe)(NMe2)3", "note": "In enthalpy the saddle lies below the separate products, so parting those takes more than this barrier.", "ωB97M-V": 173.4, "PBE0-D3(BJ)": 188.6, "r²SCAN-D4": 181.5, "ωB97M(2)": 176.2, "CCSD(T)": 176.3}, {"member": "Si(NHMe)(NMe2)3", "ωB97M-V": 330.7, "PBE0-D3(BJ)": 320.7, "r²SCAN-D4": 311.9, "ωB97M(2)": 332.0, "CCSD(T)": 331.7}], "agreement": {"margin": 4.0, "all methods": {"on_each_member's_sign": {"agree": 4, "disagree": 0}, "on_each_pair's_order": {"agree": 5, "disagree": 0, "too_close_to_tell": 1}}, "PBE0-D3(BJ) against ωB97M-V": {"on_each_member's_sign": {"agree": 4, "disagree": 0}, "on_each_pair's_order": {"agree": 5, "disagree": 0, "too_close_to_tell": 1}, "mean_difference": 8.07, "mean_absolute_difference_as_percent_of_the_mean_size": 6.0, "mean_absolute_difference_in_changes_between_members_as_percent_of_their_mean_size": 15.4}, "r²SCAN-D4 against ωB97M-V": {"on_each_member's_sign": {"agree": 4, "disagree": 0}, "on_each_pair's_order": {"agree": 5, "disagree": 0, "too_close_to_tell": 1}, "mean_difference": 1.1, "mean_absolute_difference_as_percent_of_the_mean_size": 4.8, "mean_absolute_difference_in_changes_between_members_as_percent_of_their_mean_size": 17.2}, "ωB97M(2) against ωB97M-V": {"on_each_member's_sign": {"agree": 4, "disagree": 0}, "on_each_pair's_order": {"agree": 5, "disagree": 0, "too_close_to_tell": 1}, "mean_difference": 2.17, "mean_absolute_difference_as_percent_of_the_mean_size": 1.0, "mean_absolute_difference_in_changes_between_members_as_percent_of_their_mean_size": 0.9}, "CCSD(T) against ωB97M-V": {"on_each_member's_sign": {"agree": 4, "disagree": 0}, "on_each_pair's_order": {"agree": 5, "disagree": 0, "too_close_to_tell": 1}, "mean_difference": 0.375, "mean_absolute_difference_as_percent_of_the_mean_size": 0.7, "mean_absolute_difference_in_changes_between_members_as_percent_of_their_mean_size": 2.9}}}]}